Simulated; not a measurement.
{"formula": "TlH5P2O8", "space_group": "C2/c", "property": "effective masses", "method": {"name": "r²SCAN without spin–orbit coupling or phonons, as the bare bands' conductivity masses, averaged over each edge's carriers at 300 K", "program": "The DFT code and BoltzTraP2 26.3.1"}, "notes": ["A carrier's mass is the harmonic mean over directions.", "The distance to the next band is the least at one k-point, among the states within 0.1 eV of the edge.", "A density-of-states mass gives the effective density of states at 300 K, and can lie under the conductivity mass where a band isn't parabolic.", "Spin–orbit coupling on its heavy atoms can change the masses markedly.", "The remaining notes are on the crystal's structure and ground state.", "The gap in r²SCAN is typically 20 to 30% too narrow, by our tests.", "With spin–orbit coupling a gap in r²SCAN is usually too narrow, so it needn't be nearer the real one than the gap without."], "caution": "Some of these results are doubtful; see the notes after them.", "values": {"electron_mass_mₑ": 1.2, "electron_masses_by_direction_mₑ": {"at 16° from c": 0.84, "at 16° from the normal to the bc plane": 1.2, "along b": 2.0}, "electron_density_of_states_mass_mₑ": 1.7, "effective_density_of_conduction_states_at_300_K_per_cm3": 5.5e+19, "conduction_bottom_at": "Γ", "distance_to_the_next_conduction_band_eV": 0.14, "hole_mass_mₑ": 7.6, "hole_masses_by_direction_mₑ": {"along c": 4.6, "normal to the bc plane": 8.9, "along b": 16}, "hole_density_of_states_mass_mₑ": 5.4, "effective_density_of_valence_states_at_300_K_per_cm3": 3.1e+20, "valence_top_at": "Γ", "distance_to_the_next_valence_band_eV": 0.0}, "structure": {"cell": {"a": 10.198, "b": 7.78, "c": 9.594, "beta": 102.09}, "sites": [["Tl", "4a", 0, 0, 0], ["H", "4e", 0, 0.3015, 0.25], ["H", "8f", 0.1598, 0.4578, 0.4806], ["H", "8f", 0.1812, 0.268, 0.8228], ["P", "8f", 0.1831, 0.4434, 0.1965], ["O", "8f", 0.0801, 0.2979, 0.1752], ["O", "8f", 0.1516, 0.4164, 0.5773], ["O", "8f", 0.1787, 0.1371, 0.8173], ["O", "8f", 0.1922, 0.4631, 0.8364]], "relaxed_in": "r²SCAN", "starting_structure": "a measured one from the Crystallography Open Database"}, "ground_state": {"method": "r²SCAN", "program": "dft", "energy_above_hull_meV_per_atom": 0, "magnetic_order": "none"}, "notes_on_the_results": {"on_the_method": {"known_error": "We have no test on bands as narrow as its holes', whose masses depend strongly on the functional, and whose real carriers often hop as small polarons."}}, "run_times": {"this_property": ["r²SCAN single point with band energies, 5 runs (32 atoms, 30 k-points): from 11 s (bands at 46 k-points) to 39 s (bands at 320 k-points) on 16 vCPUs (AMD EPYC), summing to 2.4 min.", "BoltzTraP2, band interpolation and Boltzmann transport (32 atoms, 8 bands, 565 irreducible k-points): 7 s on 4 vCPUs (AMD EPYC).", "Together these used 38 vCPU-minutes."]}}